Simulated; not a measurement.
{"formula": "SrRuO3", "space_group": "P6_3/mmc", "property": "band gap", "method": {"name": "HSE06, without phonons or spin–orbit coupling", "program": "dft", "known_error": "In our one test on a magnet of a 4d or 5d metal HSE06's gap was about 2 eV wider than the measured one, and in 44 magnetic insulators of 3d metals it missed by 0.7 eV on average."}, "notes": ["HSE06's band edges were sought on its k-mesh, at points where the ground state's bands lie at or near their edges, and where its own levels pointed to a narrower gap. So a place that symmetry doesn't fix is usually taken from those bands, and is only rough.", "An atomic sphere holds only a third to three quarters of a 4d or 5d ion's spin.", "Coordinates of k are in the reciprocal axes of the conventional cell.", "The remaining notes are on the crystal's structure and ground state.", "Without a U, r²SCAN can turn an insulating oxide or halide with moments into a metal.", "r²SCAN can give a metal moments that are too large, or that the real one lacks, and can choose the wrong order."], "caution": "Some of these results are doubtful; see the notes after them.", "structure": {"cell": {"a": 5.584, "c": 9.354}, "sites": [["Sr", "2a", 0, 0, 0], ["Sr", "2c", "1/3", "2/3", 0.25], ["Ru", "4f", "1/3", "2/3", 0.6188], ["O", "6g", 0.5, 0, 0], ["O", "6h", 0.8295, 0.659, 0.25]], "relaxed_in": "r²SCAN", "starting_structure": "a calculated one from the Open Quantum Materials Database"}, "values": {"band_gap_eV": 0.53, "gap_type": "indirect", "valence_top_at": "M", "conduction_bottom_at": "Γ", "least_direct_gap_eV": 1.09, "least_direct_gap_at": "near k = (0.24, 0.23, 0)", "sizes_of_the_largest_moments_within_atomic_spheres_μB": {"Ru": 0.95, "O": 0.17}}, "measured": ["Measured on SrRuO3 (Pnma): band gap 0 eV (a metal, no gap).", "Measured on SrRuO3 (phase not stated): band gap 0 eV (metallic, no gap).", "Measured on SrRuO3 (perovskite, Pnma): ordered moment 1.4 μB (for Ru, neutron diffraction).", "Measured on SrRuO3 (Pnma): ordered moment 1.4 μB (for Ru, neutron powder diffraction)."], "ground_state": {"method": "r²SCAN", "program": "dft", "energy_above_hull_meV_per_atom": 44, "band_gap_eV": 0.0, "magnetic_order": "antiferromagnetic"}, "notes_on_the_results": {"notes": ["HSE06's state is the lower of two that were found with the d or f orbitals filled differently, by 18 meV per atom.", "HSE06 can hold up moments and open a false gap in a compound of a 4d or 5d metal that is really a metal, as many ruthenates and molybdates are.", "The structure was relaxed as a metal's, since r²SCAN leaves it no gap.", "The remaining notes are on the crystal's structure and ground state.", "The crystal lies 44 meV per atom above another structure of this formula, one from the Materials Project in space group Pnma.", "The ground state leaves out spin–orbit coupling, which is strong on Ru, and can change or remove the moments, and with them the order and any gap."]}, "run_times": {"this_property": ["HSE06 single point with band energies, 4 runs (20 atoms, 75 k-points, spin-polarised): from 6.1 min (bands at 4 k-points) to 21 min (bands at 21 k-points) on 16 vCPUs (AMD EPYC), summing to 58 min.", "PBEsol+U single point, 5 runs (20 atoms, 18 k-points, spin-polarised): 10 to 23 s each on 4 vCPUs (AMD EPYC), summing to 86 s.", "PBEsol+U search for the lowest filling of the orbitals (20 atoms, 18 k-points, spin-polarised, light settings): 2.7 min on 4 vCPUs (AMD EPYC).", "Together these used 16 vCPU-hours."]}}